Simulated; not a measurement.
{"formula": "BaWO4", "space_group": "I4_1/amd", "property": "band gap under pressure", "method": {"name": "r²SCAN, from cells of slightly less and more volume with the shape and atoms relaxed, at 0 K", "program": "dft", "known_error": "In our tests of r²SCAN on nine mostly stiff crystals without moments, the gap's dE/d ln V was on average 1.0 eV from the measured one and its dE/dP 7 meV per GPa, though a soft crystal's error per GPa can be many times that."}, "notes": ["The slopes leave out spin–orbit coupling, which can change them.", "The remaining notes are on the crystal's structure and ground state.", "In a wide-gap oxide of Ti, V, Nb, Ta, Mo or W, the gap in r²SCAN is typically 0 to 15% below the measured edge of absorption, by our tests."], "caution": "Some of these results are doubtful; see the notes after them.", "structure": {"origin_choice": 2, "cell": {"a": 8.028, "c": 7.179}, "sites": [["Ba", "4a", 0, 0.75, 0.125], ["W", "4b", 0, 0.25, 0.375], ["O", "16h", 0, 0.0748, 0.2231]], "relaxed_in": "r²SCAN", "starting_structure": "a calculated one from the Materials Project"}, "values": {"gap_slope_with_pressure_meV_per_GPa": -2.0, "gap_slope_with_log_volume_eV": 0.11, "least_direct_gap_slope_with_log_volume_eV": -0.44, "hydrostatic_bulk_modulus_GPa": 56.6}, "measured": ["Measured on BaWO4 (scheelite, I41/a): bulk modulus 57 GPa (powder x-ray diffraction under pressure).", "Measured on BaWO4 (I41/a): bulk modulus 57 GPa.", "Measured on BaWO4 (scheelite, I41/a): pressure slope of the gap 8.9 meV/GPa (direct gap)."], "ground_state": {"method": "r²SCAN", "program": "dft", "energy_above_hull_meV_per_atom": 42, "band_gap_eV": 5.02, "band_gap_with_spin_orbit_eV": 5.01, "magnetic_order": "none"}, "notes_on_the_results": {"notes": ["With 2% less and more volume (steps of 0.02 in ln V), and the shape and atoms relaxed, the pressure changes by +1.20 and −1.06 GPa, which is a bulk modulus of 56.6 GPa. Each 1% of volume changes a by 0.40% and c by 0.20%.", "The r²SCAN gap changes by −3 meV when squeezed and by +2 meV when stretched, so dE/d ln V is 0.11 eV and dE/dP is −2.0 meV per GPa.", "The least direct gap changes by +9 meV when squeezed and by −8 meV when stretched, so its dE/d ln V is −0.44 eV and its dE/dP is 7.8 meV per GPa.", "A slope of under 1 eV in the volume is within the method's error, so even its sign is unsure.", "The remaining notes are on the crystal's structure and ground state.", "The crystal lies 42 meV per atom above another structure of this formula, one from the Materials Project in space group I4_1/a."]}, "run_times": {"this_property": ["r²SCAN relaxation in a fixed cell, 5 runs (12 atoms, 192 k-points): from 7 s (1 step) to 11 s (4 steps) on 16 vCPUs, summing to 42 s.", "r²SCAN single point with band energies, 3 runs (12 atoms, 45 k-points): from 9 s (bands at 29 k-points) to 11 s (bands at 39 k-points) on 4 vCPUs (AMD EPYC), summing to 29 s.", "Together these used 13 vCPU-minutes."]}}